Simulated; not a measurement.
{"formula": "Sr2Pt3O8", "space_group": "R-3m", "property": "band gap", "method": {"name": "HSE06, without phonons or spin–orbit coupling, but for the values that name the coupling", "program": "dft", "known_error": "We have no test on such crystals, and in our tests on nine compounds of Pd, Pt or Ir without moments, none an oxide, fluoride or chloride, HSE06 missed the measured gap by 0.3 eV on average, either way."}, "notes": ["HSE06's band edges were sought on its k-mesh, at points where the ground state's bands lie at or near their edges, and where its own levels pointed to a narrower gap. So a place that symmetry doesn't fix is usually taken from those bands, and is only rough.", "The change that spin–orbit coupling makes to the gap is from HSE06 made self-consistent with it.", "Coordinates of k are in the reciprocal axes of the conventional cell."], "values": {"band_gap_eV": 2.44, "gap_type": "indirect", "valence_top_at": "Γ", "conduction_bottom_at": "near k = (0, 0.33, 0.06)", "least_direct_gap_eV": 2.6, "least_direct_gap_at": "near k = (0.03, 0.2, 0.03)", "band_gap_with_spin_orbit_eV": 2.53, "least_direct_gap_with_spin_orbit_eV": 2.69}, "structure": {"cell": {"a": 6.322, "c": 16.121}, "sites": [["Sr", "6c", 0, 0, 0.3559], ["Pt", "9d", 0.5, 0, 0.5], ["O", "6c", 0, 0, 0.1082], ["O", "18h", 0.1471, 0.8529, 0.2327]], "relaxed_in": "r²SCAN", "starting_structure": "a calculated one, made by putting other elements into a structure from the Materials Project or the Crystallography Open Database and relaxing it with the learned potential PET-OMat"}, "ground_state": {"method": "r²SCAN", "program": "dft", "energy_above_hull_meV_per_atom": 0, "band_gap_eV": 0.99, "band_gap_with_spin_orbit_eV": 1.06, "magnetic_order": "none"}, "run_times": {"this_property": ["HSE06 single point with band energies, 2 runs (13 atoms): 13 s (25 k-points, bands at 2 k-points) and 39 s (108 k-points, bands at 5 k-points) on 16 vCPUs (AMD EPYC).", "HSE06+SOC single point with band energies (13 atoms, 25 k-points, bands at 2 k-points): 69 s on 16 vCPUs (AMD EPYC).", "Together these used 32 vCPU-minutes."]}}